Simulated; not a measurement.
{"formula": "LaTi2Al20", "space_group": "Fd-3m", "property": "relaxed structure and ground state", "method": {"name": "optB86b-vdW", "program": "VASP 6.6.1", "in_general": "The crystal is relaxed with density functional theory in VASP, a plane-wave PAW code, using optB86b-vdW, a nonlocal van der Waals functional, with spin. DFT starts from a learned potential's guess (PET-MAD or PET-OMat) where that lies near the starting structure, and from the starting structure too where the guess goes far. A few collinear magnetic orders are tried wherever a moment survives, and the relaxation keeps the starting symmetry unless such an order lowers it. All this is at 0 K, for perfectly ordered crystals, without zero-point energy, spin–orbit coupling or a Hubbard U. VASP gives the energies, forces and stresses, and our own optimiser moves the atoms and the cell, with the stress corrected for the finite cutoff."}, "values": {"volume_Å3_per_atom": 17.32, "density_g_per_cm3": 3.23, "formation_energy_eV_per_atom": -0.258, "band_gap_eV": 0.0, "magnetic_order": "none"}, "structure": {"origin_choice": 2, "cell": {"a": 14.715}, "sites": [["La", "8a", 0.125, 0.125, 0.125], ["Ti", "16d", 0.5, 0.5, 0.5], ["Al", "16c", 0, 0, 0], ["Al", "48f", 0.4865, 0.125, 0.125], ["Al", "96g", 0.059, 0.059, 0.3253]], "relaxed_in": "optB86b-vdW", "starting_structure": "a measured one from the Crystallography Open Database", "before_relaxation": {"space_group": "Fd-3m", "origin_choice": 2, "cell": {"a": 14.771}, "sites": [["La", "8a", 0.125, 0.125, 0.125], ["Ti", "16d", 0.5, 0.5, 0.5], ["Al", "16c", 0, 0, 0], ["Al", "48f", 0.4871, 0.125, 0.125], ["Al", "96g", 0.0591, 0.0591, 0.3256]]}}, "measured": ["Measured at 298 K: a = 14.771 Å (Kangas et al., Journal of Solid State Chemistry, 2012; COD 1562862). The relaxed volume is 1.1% smaller. In the measured cell, the relaxed fractional coordinates put every atom within 0.01 Å of its measured place."], "notes_on_the_results": {"notes": ["Relaxed LaTi₂Al₂₀: space group Fd-3m, 46 atoms in the primitive cell, 17.32 Å³ per atom, 3.23 g/cm³", "Neighbours: La has 16 Al (4 at 3.19 and 12 at 3.25 Å). Ti has 12 Al (6 at 2.61 and 6 at 2.85 Å) [icosahedron]. Al1 has 12 Al at 3.14 Å and 2 La at 3.19 Å. Al2 has 2 Ti at 2.61 Å and 10 Al (2 at 2.74 and 8 at 2.88 Å). Al3 has 10 Al at 2.74 to 3.14 Å, 1 Ti at 2.85 Å and 1 La at 3.25 Å.", "Formation energy: −0.258 eV per atom, from double hcp La (space group P6_3/mmc), ω-Ti (space group P6/mmm; optB86b-vdW puts this form 11 meV per atom lower than hcp Ti) and fcc Al (space group Fm-3m).", "Magnetism: no moments survive from a start with parallel spins.", "Band gap (optB86b-vdW): none, so it is a metal. The density of states at the Fermi level, averaged over about 0.1 eV, is 0.31 per eV per atom."]}, "run_times": {"this_calculation": ["The learned potential PET-MAD, first guess at the structure, which DFT may not use (46 atoms): 7 s on 4 vCPUs (AMD EPYC).", "VASP, optB86b-vdW single point, 2 runs (46 atoms): 1.8 min (2×2×2 k-mesh, spin-polarised, light settings) and 3.3 min (4×4×4 k-mesh) on 32 vCPUs (Intel Xeon).", "The learned potential PET-OMat, finite-difference Hessian to precondition DFT's relaxation (46 atoms): 8 s on 4 vCPUs (Intel Xeon).", "VASP, optB86b-vdW relaxation (46 atoms, 3×3×3 k-mesh, 3 steps): 4.4 min on 32 vCPUs (Intel Xeon).", "VASP, optB86b-vdW single point with band energies (46 atoms, 4×4×4 k-mesh, bands at 22 k-points): 7.5 min on 32 vCPUs (Intel Xeon).", "Together these used 9.1 vCPU-hours."]}}